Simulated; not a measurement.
{"formula": "Fe(SO4)2", "space_group": "C2/m", "property": "orbital make-up of the electronic states", "method": {"name": "r²SCAN+U+rVV10 (U = 2.5 eV on Fe), with Löwdin's projections of the states", "program": "our DFT code", "known_error": "In our tests on eleven compounds of Cr to Ni, VASP's U, which acts on other orbitals than our DFT code's, gave the d states 1 to 9 points more of the valence edge, in one made the lowest empty state another band's, and moved the d states' centre up by up to 0.4 eV and the anion's p down by up to 0.6 in the five where those were compared, while another choice of orbitals often changes a share by 10 to 60% of itself."}, "notes": ["Our DFT code projects the states on free atoms' orbitals, made orthogonal by Löwdin's method, and our own script averages over energy, so counts and shares are approximate.", "A shell's centre is the mean energy of the middle 80% of its filled states, over all its element's atoms, and its marks are the means around their 10% and 90% points. Its count includes its share of the bonds, so a formally empty shell has one too.", "What a shell has below the lowest energy that is counted, as in the 2s bands of N, O and F, is left out, so its count can be short.", "Energies are from the Fermi level, and states are counted down to −12 eV. A shell may have gaps between its marks, so its centre is a mean and needn't be a level. Weight in a distant band can pull a mark far out, and the centre too.", "The U lowers the filled states of the shell that it acts on and raises the empty ones, so these figures depend on its size.", "Densities of states are of both spins, and are converged to about 5%, except beside narrow peaks and in dips. Those at the Fermi level are averaged over about 0.1 eV, so beside a steep edge they take in its tail.", "The rest of the states lies in shells that aren't named, such as most elements' outer s, or in no orbital, as between the atoms. Most metals' empty p shells aren't projected on, so their neighbours' counts and shares take in part of that weight.", "The remaining notes are on the crystal's structure and ground state.", "r²SCAN+U+rVV10 can choose the wrong magnetic order, or give one to a crystal that really has none."], "caution": "The crystal's structure or ground state is in some doubt; see the notes after the results.", "values": {"filled_shells": {"Fe 3d": {"electrons_per_atom": 5.6, "centre_eV": -6.01, "lower_mark_eV": -8.4, "upper_mark_eV": -2.2}, "S 3p": {"electrons_per_atom": 1.2, "centre_eV": -6.27, "lower_mark_eV": -8.0, "upper_mark_eV": -3.3}, "O 2p": {"electrons_per_atom": 4.8, "centre_eV": -3.17, "lower_mark_eV": -7.6, "upper_mark_eV": -0.6}}, "states_at_the_fermi_level_per_eV_per_atom": 0.15, "mean_states_per_eV_per_atom_in_ranges_from_the_fermi_level": {"−1.5 to 0 eV": 0.67, "−0.3 to 0 eV": 0.19, "0 to 0.3 eV": 0.16, "0 to 1.5 eV": 0.061}, "shares_at_the_fermi_level_percent": {"O 2p": 97, "Fe 3d": 1, "the rest": 1}, "states_at_the_fermi_level_per_eV_per_atom_of_its_element": {"Fe 3d": 0.021, "S 3p": 0.002, "O 2p": 0.2}}, "structure": {"cell": {"a": 8.175, "b": 5.27, "c": 6.115, "beta": 90.75}, "sites": [["Fe", "2a", 0, 0, 0], ["S", "4i", 0.3556, 0, 0.7508], ["O", "4i", 0.2343, 0, 0.9279], ["O", "4i", 0.2826, 0, 0.532], ["O", "8j", 0.0391, 0.2724, 0.2248]], "relaxed_in": "r²SCAN+U+rVV10 (U = 2.5 eV on Fe)", "starting_structure": "a calculated one from the Alexandria database"}, "ground_state": {"method": "r²SCAN+U+rVV10", "program": "our DFT code", "energy_above_hull_meV_per_atom": 86, "magnetic_order": "ferromagnetic", "kind_of_order_is_decided_in_this_method": false}, "notes_on_the_results": {"notes": ["Within 1.5 eV of the Fermi level the density of states, per eV and atom and averaged over about 0.1 eV, is highest (1.37) at −0.80 eV. It stays above half of that from −1.13 to −0.33 eV. Within 1.5 eV of the Fermi level it is lowest (0.000) at +1.45 eV.", "The remaining notes are on the crystal's structure and ground state.", "The crystal's relaxation moved far from the starting structure.", "The crystal's relaxation began in space group P-3m1 with 11 atoms in the primitive cell, and didn't keep that symmetry.", "The magnetic order is undecided, since the lowest states are too close to rank with confidence.", "The electrons with a U may settle in several states, and this is the lowest that a search found in this cell.", "The crystal comes out as a metal with its U, which suits insulators: a U favours moments, and an order of charges or orbitals that would open a gap can be missed."]}, "run_times": {"this_property": ["Our DFT code, r²SCAN+U+rVV10 single point with density of states (11 atoms, 384 k-points, 2,475-point k-mesh for the density of states, spin-polarised): 83 s on 16 vCPUs (AMD EPYC)."]}}